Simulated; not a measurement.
{"formula": "KC3O5N4H", "space_group": "P-1", "property": "orbital make-up of the electronic states", "method": {"name": "r²SCAN, with Löwdin's projections of the states", "program": "our DFT code", "known_error": "In our tests on 61 crystals, our DFT code and VASP agreed within 0.05 eV on a centre and 1 point on a share nine times in ten, but another choice of orbitals often changes a share by 10 to 60% of itself, and typically moves a centre by 0.1 eV, or by 0.3 for an early metal's d and 0.7 for a metal's p."}, "notes": ["Our DFT code projects the states on free atoms' orbitals, made orthogonal by Löwdin's method, and our own script averages over energy, so counts and shares are approximate.", "A shell's centre is the mean energy of the middle 80% of its filled states, over all its element's atoms, and its marks are the means around their 10% and 90% points. Its count includes its share of the bonds, so a formally empty shell has one too.", "Energies are from the valence-band top, and states are counted down to −12 eV, or −17 for K 3p. A shell may have gaps between its marks, so its centre is a mean and needn't be a level. Weight in a distant band can pull a mark far out, and the centre too.", "The shares of the highest filled and the lowest empty state are means over any states that are degenerate with them. Those within 0.3 eV can differ, since a flatter band nearby can outweigh that state.", "The rest of the states lies in shells that aren't named, such as most elements' outer s, or in no orbital, as between the atoms. Most metals' empty p shells aren't projected on, so their neighbours' counts and shares take in part of that weight.", "The remaining notes are on the crystal's structure and ground state.", "The gap in r²SCAN is typically 20 to 30% too narrow, by our tests."], "caution": "Some of these results are doubtful; see the notes after them.", "values": {"filled_shells": {"K 3p": {"electrons_per_atom": 6.0, "centre_eV": -11.17, "lower_mark_eV": -11.3, "upper_mark_eV": -11.0}, "C 2p": {"electrons_per_atom": 2.3, "centre_eV": -5.38, "lower_mark_eV": -10.8, "upper_mark_eV": -0.4}, "O 2p": {"electrons_per_atom": 4.4, "centre_eV": -3.36, "lower_mark_eV": -8.2, "upper_mark_eV": -0.5}, "N 2p": {"electrons_per_atom": 2.7, "centre_eV": -4.99, "lower_mark_eV": -9.3, "upper_mark_eV": -1.5}, "H 1s": {"electrons_per_atom": 0.7, "centre_eV": -7.23, "lower_mark_eV": -10.7, "upper_mark_eV": -4.8}}, "shares_within_0.3_eV_of_the_valence_band_top_percent": {"O 2p": 64, "C 2p": 27, "N 2p": 6, "the rest": 2}, "shares_within_0.3_eV_of_the_conduction_band_bottom_percent": {"O 2p": 58, "N 2p": 39, "the rest": 3}, "shares_of_the_highest_filled_state_percent": {"O 2p": 45, "C 2p": 45, "N 2p": 8, "the rest": 2}, "shares_of_the_lowest_empty_state_percent": {"O 2p": 57, "N 2p": 38, "H 1s": 1, "the rest": 4}}, "structure": {"cell": {"a": 6.815, "b": 7.218, "c": 7.836, "alpha": 85.09, "beta": 82.54, "gamma": 65.01}, "sites": [["K", "2i", 0.1909, 0.1642, 0.4354], ["C", "2i", 0.2376, 0.1319, 0.902], ["C", "2i", 0.3903, 0.3282, 0.8403], ["C", "2i", 0.4876, 0.4552, 0.7418], ["O", "2i", 0.1611, 0.7176, 0.7737], ["O", "2i", 0.1991, 0.5404, 0.4042], ["O", "2i", 0.1983, 0.8244, 0.2863], ["O", "2i", 0.2804, 0.1776, 0.0501], ["O", "2i", 0.4222, 0.7771, 0.6247], ["N", "2i", 0.301, 0.2183, 0.7681], ["N", "2i", 0.2961, 0.6356, 0.3193], ["N", "2i", 0.3556, 0.6583, 0.7106], ["N", "2i", 0.3835, 0.3098, 0.0079], ["H", "2i", 0.1588, 0.0292, 0.9064]], "relaxed_in": "r²SCAN", "starting_structure": "a measured one from the Crystallography Open Database"}, "ground_state": {"method": "r²SCAN", "program": "our DFT code", "energy_above_hull_meV_per_atom": 711, "magnetic_order": "none"}, "notes_on_the_results": {"notes": ["What a shell has below the lowest energy that is counted, as in the 2s bands of N, O and F, is left out, so its count can be short. That limit may run through a band here, so the marks and centres of C 2p and H 1s may depend on it.", "The highest energy at which K 3p holds most of the states is −10.99 eV, and the next band begins 0.20 eV above that."]}, "run_times": {"this_property": ["Our DFT code, r²SCAN single point with density of states (28 atoms, 4×4×4 k-mesh, 567-point k-mesh for the density of states): 55 s on 16 vCPUs (AMD EPYC)."]}}